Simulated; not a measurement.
{"formula": "InGaP2S8", "space_group": "P222", "property": "electric field gradients and quadrupole couplings", "method": {"name": "r²SCAN+rVV10", "program": "dft", "known_error": "In our tests on 74 crystals, 83 quadrupole couplings of various elements lay typically 10% from the measured ones, and within 25% four times in five, though small ones can be far off."}, "notes": ["The gradients are for atoms at rest. Vzz is the tensor's principal value of largest size. A coupling is the size of eQVzz/h, for the isotope's tabulated quadrupole moment Q (Stone, IAEA, INDC(NDS)-0833, 2021). A site's number counts its element's sites in the structure's order.", "Spin–orbit coupling is left out, which can move the gradients at and beside In. In our tests it moved some heavy elements' by next to nothing, and Bi's in Bi₂Se₃ by over half.", "The remaining notes are on the crystal's structure and ground state.", "The gap in r²SCAN+rVV10 is typically 20 to 30% too narrow, by our tests."], "caution": "Some of these results are doubtful; see the notes after them.", "values": {"sites": {"In": {"Vzz_1e21_V_per_m2": -9.73, "asymmetry": 0.25, "isotope": "115In", "quadrupole_coupling_size_MHz": 182, "highest_NQR_line_MHz": 30.1}, "Ga": {"Vzz_1e21_V_per_m2": -3.41, "asymmetry": 0.92, "Vzz_axis": "along a", "isotope": "69Ga", "quadrupole_coupling_size_MHz": 14.1, "highest_NQR_line_MHz": 8.0}, "P1": {"Vzz_1e21_V_per_m2": -0.28, "asymmetry": 0.21}, "P2": {"Vzz_1e21_V_per_m2": 0.51, "asymmetry": 0.3}, "S1": {"Vzz_1e21_V_per_m2": 18.1, "asymmetry": 0.74, "isotope": "33S", "quadrupole_coupling_size_MHz": 30.3, "highest_NQR_line_MHz": 16.5}, "S2": {"Vzz_1e21_V_per_m2": 17.7, "asymmetry": 0.82, "isotope": "33S", "quadrupole_coupling_size_MHz": 29.6, "highest_NQR_line_MHz": 16.4}}}, "structure": {"cell": {"a": 5.743, "b": 6.104, "c": 9.228}, "sites": [["In", "1a", 0, 0, 0], ["Ga", "1g", 0, 0.5, 0.5], ["P", "1c", 0, 0.5, 0], ["P", "1h", 0.5, 0.5, 0.5], ["S", "4u", 0.2103, 0.2975, 0.1236], ["S", "4u", 0.278, 0.299, 0.6149]], "relaxed_in": "r²SCAN+rVV10", "starting_structure": "a calculated one, made by putting other elements into a structure from the Materials Project or the Crystallography Open Database and relaxing it with the learned potential PET-OMat"}, "ground_state": {"method": "r²SCAN+rVV10", "program": "dft", "energy_above_hull_meV_per_atom": 80, "magnetic_order": "none"}, "notes_on_the_results": {"notes": ["By Löwdin's projections, Ga's p orbital along the axis of Vzz holds 0.54 electrons, and the two across it 0.55 each on average. These counts move charge from anions to cations, so they compare only between sites with like neighbours, and to about 0.03 electron. In our tests an imbalance of under 0.2 electron followed the gradient poorly.", "Where the asymmetry is near 1, Vzz's sign and axis say little."]}, "run_times": {"this_property": ["r²SCAN+rVV10 single point with electric field gradients (12 atoms, 120 k-points): 25 s on 4 vCPUs (AMD EPYC).", "r²SCAN+rVV10 single point (12 atoms, 120 k-points): 32 s on 4 vCPUs (AMD EPYC).", "Together these used 3.8 vCPU-minutes."]}}